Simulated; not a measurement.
{"formula": "ZnF2·4H2O", "space_group": "Pca2_1", "property": "spin–orbit splittings at the band edges", "method": {"name": "r²SCAN with spin–orbit coupling", "program": "dft", "known_error": "In our tests on 11 semiconductors with no atom heavier than tellurium, r²SCAN's split-off energies were typically 5% under the measured ones (in Carrier and Wei, arXiv:cond-mat/0403409), while its gaps are usually too narrow, and its spin splittings have had only one test against measurement (Sakano et al., arXiv:1205.3005)."}, "notes": ["The bands, and so the gap, were made self-consistent with spin–orbit coupling, with no atom moved.", "Coordinates of k are in the reciprocal axes of the conventional cell.", "The remaining notes are on the crystal's structure and ground state.", "In a crystal of molecules, the gap in r²SCAN+rVV10 was typically 35 to 45% narrower than by G₀W₀ in our tests."], "values": {"r²SCAN_gap_without_the_coupling_eV": 5.5, "r²SCAN_gap_with_the_coupling_eV": 5.49, "valence_top_at": "near k = (0, 0, 0.42)", "conduction_bottom_at": "Γ", "valence_spin_splitting_meV": 0, "conduction_spin_splitting_meV": 0, "conduction_spin_splitting_coefficient_α_eV_Å": "under 0.05"}, "structure": {"cell": {"a": 12.634, "b": 5.197, "c": 7.335}, "sites": [["Zn", "4a", 0.1232, 0.1931, 0], ["O", "4a", 0.0297, 0.9511, 0.4932], ["O", "4a", 0.0935, 0.4548, 0.2076], ["O", "4a", 0.1565, 0.926, 0.7981], ["O", "4a", 0.2205, 0.3368, 0.5082], ["H", "4a", 0.0183, 0.481, 0.2424], ["H", "4a", 0.0752, 0.9449, 0.385], ["H", "4a", 0.0766, 0.9542, 0.5998], ["H", "4a", 0.1197, 0.6309, 0.1836], ["H", "4a", 0.138, 0.7442, 0.8221], ["H", "4a", 0.1751, 0.3657, 0.4019], ["H", "4a", 0.1764, 0.371, 0.6157], ["H", "4a", 0.2319, 0.926, 0.7588], ["F", "4a", 0.0997, 0.4509, 0.7964], ["F", "4a", 0.1516, 0.9296, 0.1994]], "relaxed_in": "r²SCAN+rVV10", "starting_structure": "a calculated one from the Materials Project"}, "ground_state": {"method": "r²SCAN+rVV10", "program": "dft", "energy_above_hull_meV_per_atom": 0, "magnetic_order": "none"}, "notes_on_the_results": {"notes": ["Without the coupling, neither edge is a threefold level that lies clear of the other bands, so no split-off energy is given.", "Spins at the valence edge: the band's two branches lie within 1 meV of each other. The edge lies 0.071 Å⁻¹ from the zone-boundary point k = (0, 0, 0.5), where time reversal makes them meet, and 2.2 meV higher than the band there. That is more than the splitting, so the edge has been moved by something else, and no linear coefficient describes it.", "Spins at the conduction edge: the band's two branches lie within 1 meV of each other. Near Γ they have no splitting that is linear in k, or one with a coefficient under 0.05 eV Å."]}, "run_times": {"this_property": ["r²SCAN single point (60 atoms, 24 k-points): 21 s on 4 vCPUs (AMD EPYC).", "r²SCAN single point (60 atoms, 105 k-points): 9 s on 16 vCPUs (AMD EPYC).", "r²SCAN single point with band energies, 3 runs (60 atoms, 24 k-points): from 7 s (bands at 8 k-points) to 31 s (bands at 60 k-points) on 16 vCPUs, summing to 49 s.", "r²SCAN+SOC single point with band energies (60 atoms, 24 k-points, with a search for the band edges over many further k-points): 94 s on 16 vCPUs (AMD EPYC).", "Together these used 42 vCPU-minutes."]}}